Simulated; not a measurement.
{"formula": "Ca2PbSe3", "space_group": "Immm", "property": "Bader charges", "method": {"name": "r²SCAN+rVV10, with Bader's analysis of the density", "program": "our DFT code", "known_error": "In our tests on over 100 crystals, our DFT code's and VASP's mean charges of an element differed by 0.01 e in the median, and by about 0.3 e at most, in perchlorates, where our DFT code's match a calculation with all the electrons."}, "notes": ["A Bader charge is not an oxidation state: in a salt it's usually smaller, and in an alloy it also counts how the atoms share the space.", "Our own script averages the atoms' charges, and gives any maximum of the density on a bond between two like atoms of a non-metal or metalloid to those atoms.", "The values leave out spin–orbit coupling.", "The remaining notes are on the crystal's structure and ground state.", "The gap in r²SCAN+rVV10 is typically 20 to 30% too narrow, by our tests.", "With spin–orbit coupling a gap in r²SCAN+rVV10 is usually too narrow, so it needn't be nearer the real one than the gap without."], "values": {"mean_charges_e": {"Ca": 1.5, "Pb": 0.96, "Se": -1.32}, "mean_basin_volumes_Å3": {"Ca": 14.1, "Pb": 24.8, "Se": 36.4}}, "structure": {"cell": {"a": 4.227, "b": 6.005, "c": 12.77}, "sites": [["Ca", "4i", 0, 0, 0.3348], ["Pb", "2a", 0, 0, 0], ["Se", "2d", 0.5, 0, 0.5], ["Se", "4j", 0.5, 0, 0.174]], "relaxed_in": "r²SCAN+rVV10", "starting_structure": "a calculated one from the Alexandria database"}, "ground_state": {"method": "r²SCAN+rVV10", "program": "our DFT code", "energy_above_hull_meV_per_atom": 17, "magnetic_order": "none"}, "run_times": {"this_property": ["Our DFT code, r²SCAN+rVV10 single point with Bader charges (6 atoms, 243 k-points): 24 s on 4 vCPUs (Intel Xeon)."]}}